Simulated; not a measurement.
{"formula": "Y3HfIr4", "space_group": "P4/mmm", "property": "orbital make-up of the electronic states", "method": {"name": "r²SCAN, with Löwdin's projections of the states", "program": "our DFT code", "known_error": "In our tests on 61 crystals, our DFT code and VASP agreed within 0.05 eV on a centre and 1 point on a share nine times in ten, but another choice of orbitals often changes a share by 10 to 60% of itself, and typically moves a centre by 0.1 eV, or by 0.3 for an early metal's d and 0.7 for a metal's p."}, "notes": ["Our DFT code projects the states on free atoms' orbitals, made orthogonal by Löwdin's method, and our own script averages over energy, so counts and shares are approximate.", "A shell's centre is the mean energy of the middle 80% of its filled states, over all its element's atoms, and its marks are the means around their 10% and 90% points. Its count includes its share of the bonds, so a formally empty shell has one too.", "Energies are from the Fermi level, and states are counted down to −12 eV, or −17 for Y 4d and Hf 5d. A shell may have gaps between its marks, so its centre is a mean and needn't be a level. Weight in a distant band can pull a mark far out, and the centre too.", "Densities of states are of both spins, and are converged to about 5%, except beside narrow peaks and in dips. Those at the Fermi level are averaged over about 0.1 eV, so beside a steep edge they take in its tail.", "The rest of the states lies in shells that aren't named, such as most elements' outer s, or in no orbital, as between the atoms. Most metals' empty p shells aren't projected on, so their neighbours' counts and shares take in part of that weight.", "The d shell of Y is wide enough to take in part of the neighbours' states, so its weight in the filled states and at the Fermi level can be too high.", "These states are calculated without spin–orbit coupling, which would split Hf 5d and Ir 5d."], "structure": {"cell": {"a": 3.297, "c": 14.21}, "sites": [["Y", "1a", 0, 0, 0], ["Y", "2g", 0, 0, 0.2531], ["Hf", "1b", 0, 0, 0.5], ["Ir", "2h", 0.5, 0.5, 0.1286], ["Ir", "2h", 0.5, 0.5, 0.3918]], "relaxed_in": "r²SCAN", "starting_structure": "a calculated one from the Alexandria database"}, "values": {"filled_shells": {"Y 4d": {"electrons_per_atom": 2.1, "centre_eV": -2.9, "lower_mark_eV": -4.7, "upper_mark_eV": -1.0}, "Hf 5d": {"electrons_per_atom": 2.9, "centre_eV": -3.71, "lower_mark_eV": -5.4, "upper_mark_eV": -1.3}, "Ir 5d": {"electrons_per_atom": 8.1, "centre_eV": -2.82, "lower_mark_eV": -4.3, "upper_mark_eV": -1.5}}, "states_at_the_fermi_level_per_eV_per_atom": 0.39, "mean_states_per_eV_per_atom_in_ranges_from_the_fermi_level": {"−1.5 to 0 eV": 0.45, "−0.3 to 0 eV": 0.37, "0 to 0.3 eV": 0.42, "0 to 1.5 eV": 0.64}, "shares_at_the_fermi_level_percent": {"Ir 5d": 49, "Y 4d": 19, "Hf 5d": 12, "the rest": 20}, "states_at_the_fermi_level_per_eV_per_atom_of_its_element": {"Y 4d": 0.19, "Hf 5d": 0.38, "Ir 5d": 0.38}}, "ground_state": {"method": "r²SCAN", "program": "our DFT code", "energy_above_hull_meV_per_atom": 3, "magnetic_order": "none"}, "notes_on_the_results": {"notes": ["Within 1.5 eV of the Fermi level the density of states, per eV and atom and averaged over about 0.1 eV, is highest (0.87) at +1.10 eV. Within 1.5 eV of the Fermi level it is lowest (0.31) at −0.70 eV."]}, "run_times": {"this_property": ["Our DFT code, r²SCAN single point with density of states (8 atoms, 363 k-points, 2,000-point k-mesh for the density of states): 15 s on 16 vCPUs (AMD EPYC)."]}}